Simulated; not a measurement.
{"material": "amorphous Ba₀.₉Al₀.₁O₁.₀₅ on 3C-SiC", "family": "amorphous insulators on silicon, germanium and other cubic channels", "design": {"channel": "3C-SiC", "host": "Ba", "guest": "Al", "share": 0.1, "nitrogen": 0}, "what": "one cell of amorphous Ba₀.₉Al₀.₁O₁.₀₅", "formula": "Al4Ba40O46", "method": "Quenched from the melt with the learned potential PET-MAD, which also gave the vibrations, and relaxed with its cell in r²SCAN (our DFT code). The gap with vibrations is from one snapshot, so its difference from the gap at rest is noisy. A gap is at Γ. It passes over one filled level for every 20 anions, and up to as many empty ones that are spread over fewer than ten atoms. Our DFT code is version 0.2.0, and VASP is version 6.6.1, in our patched build r10. PET-MAD gives forces in two ways, as the gradient of its energy and by a quicker direct prediction, which needn't agree with it. This cell was quenched with the gradient, and the glasses in the method's own check against measurements with the direct forces. The optical permittivity is from r²SCAN in VASP.", "check_against_measurements": {"summary": "This method failed its check, against internal photoemission from one group on 12 channels and photoemission from seven groups on silicon. Between channels, a change in the insulator's conduction edge over the channel's valence edge was 0.68 eV off (root mean square), where 0.5 was allowed and predicting no change gives 0.70. A change of insulator was 0.69 eV off for electrons, against 0.64, and 0.87 for holes, against 0.92. Without silica, both were about twice as far off as predicting no change. Against internal photoemission, the conduction edges of insulators other than silica lay 0.5 eV too low on silicon, on average, and 0.5 eV too high on germanium. Barriers for holes were 0.7 eV too high on average, and Al₂O₃'s and HfO₂'s on silicon 0.9 to 2.3 eV too high. Nine of the alloy channels weren't compared, SiGe among them. The channel's gap, which the barrier for electrons subtracts, is unchecked, as are the density, the permittivity and the bonds.", "properties": {}}, "caveats": ["By our own rule, a cell is partly crystallised if its cations' strongest Bragg peak is over half a perfect crystal's. Glassy ones have 0.15 to 0.4 of it, and some lie between.", "The hybrid's gaps of these glasses can miss those of real films by about 2 eV either way. Silica's is 9.9 eV against a measured 8.9 (Afanas'ev and Stesmans, 2000)."], "quench_ps": 14.1, "partly_crystallised": false, "density_g_cm3": 5.042, "optical_permittivity_zz": 3.546, "gap_ev": {"r2scan": 2.343, "hse06": 3.22, "dielectric_dependent_pbe0": 4.193, "dielectric_dependent_pbe0_with_vibrations": 3.921}, "cations": {"Al": {"anions_around": 4.0, "median_bond_angstrom": 1.774}, "Ba": {"anions_around": 4.925, "median_bond_angstrom": 2.66}}, "largest_force_left_ev_angstrom": 0.044, "structure_from_learned_potential": {"lattice_angstrom": [[12.722, 0.0, 0.0], [0.0, 12.722, 0.0], [0.0, 0.0, 12.722]], "sites_fractional": [["Ba", 0.0007, 0.0545, 0.0559], ["Ba", 0.8663, 0.8961, 0.843], ["Ba", 0.77, 0.3974, 0.5714], ["Ba", 0.668, 0.9139, 0.5629], ["Ba", 0.068, 0.3497, 0.5644], ["Ba", 0.3958, 0.3681, 0.4878], ["Ba", 0.3485, 0.127, 0.7353], ["Ba", 0.3681, 0.6636, 0.2938], ["O", 0.7763, 0.7717, 0.4737], ["Al", 0.2514, 0.3742, 0.766], ["O", 0.5754, 0.6593, 0.3236], ["O", 0.3045, 0.9488, 0.7974], ["Ba", 0.1452, 0.8593, 0.4533], ["Ba", 0.3335, 0.0066, 0.2496], ["O", 0.5145, 0.0743, 0.6485], ["O", 0.013, 0.7469, 0.3574], ["O", 0.4467, 0.5322, 0.1548], ["Ba", 0.0862, 0.159, 0.3154], ["O", 0.8681, 0.6757, 0.8307], ["Ba", 0.6201, 0.6274, 0.5204], ["Ba", 0.1033, 0.7735, 0.1676], ["O", 0.265, 0.3392, 0.6329], ["Al", 0.7876, 0.5637, 0.8066], ["O", 0.1224, 0.4023, 0.0832], ["O", 0.9529, 0.8699, 0.0518], ["Ba", 0.8753, 0.6789, 0.0384], ["Ba", 0.5292, 0.1874, 0.1537], ["O", 0.1036, 0.6215, 0.9915], ["Ba", 0.9311, 0.2623, 0.8259], ["Ba", 0.5323, 0.1251, 0.4583], ["O", 0.7388, 0.5326, 0.1389], ["Al", 0.4501, 0.2668, 0.926], ["O", 0.9155, 0.1012, 0.2252], ["Ba", 0.6071, 0.4468, 0.2777], ["O", 0.8578, 0.0978, 0.9173], ["O", 0.4546, 0.1299, 0.9118], ["Ba", 0.2573, 0.587, 0.6039], ["Ba", 0.0495, 0.5295, 0.8238], ["O", 0.019, 0.0148, 0.4385], ["Ba", 0.9189, 0.7068, 0.6086], ["O", 0.4481, 0.7215, 0.948], ["O", 0.7783, 0.9886, 0.6906], ["O", 0.2338, 0.7756, 0.6119], ["O", 0.1825, 0.1138, 0.1455], ["O", 0.3956, 0.3007, 0.049], ["O", 0.7004, 0.0242, 0.3847], ["O", 0.9873, 0.5688, 0.1756], ["O", 0.7832, 0.4566, 0.3833], ["O", 0.0063, 0.8752, 0.7026], ["O", 0.857, 0.4483, 0.8483], ["Ba", 0.793, 0.1893, 0.3399], ["Ba", 0.6496, 0.0999, 0.8063], ["O", 0.1268, 0.3287, 0.8106], ["Ba", 0.95, 0.0501, 0.6188], ["O", 0.5371, 0.7578, 0.636], ["O", 0.0341, 0.3473, 0.3631], ["Ba", 0.8815, 0.9126, 0.3312], ["Ba", 0.5863, 0.8668, 0.3059], ["Ba", 0.2067, 0.2479, 0.9979], ["O", 0.5138, 0.9815, 0.1533], ["O", 0.6382, 0.9238, 0.9128], ["Ba", 0.1684, 0.8182, 0.7908], ["Ba", 0.5913, 0.6622, 0.0964], ["Ba", 0.5997, 0.7495, 0.8208], ["O", 0.2504, 0.8377, 0.2761], ["O", 0.2674, 0.5103, 0.7908], ["O", 0.6699, 0.5657, 0.8837], ["O", 0.7392, 0.8019, 0.1725], ["O", 0.7017, 0.2794, 0.1904], ["O", 0.4427, 0.2601, 0.3201], ["Ba", 0.719, 0.3943, 0.9984], ["Ba", 0.7267, 0.9737, 0.0789], ["O", 0.9071, 0.2558, 0.6361], ["Ba", 0.3282, 0.5759, 0.9854], ["O", 0.5601, 0.4277, 0.5776], ["Ba", 0.9009, 0.3947, 0.2173], ["Ba", 0.0921, 0.5515, 0.3666], ["Ba", 0.3979, 0.8874, 0.6099], ["Ba", 0.8093, 0.6511, 0.3099], ["Al", 0.1031, 0.5371, 0.103], ["O", 0.3563, 0.3135, 0.8343], ["O", 0.2077, 0.5849, 0.1826], ["O", 0.4389, 0.9665, 0.4231], ["O", 0.5729, 0.3178, 0.8903], ["Ba", 0.5231, 0.4623, 0.7659], ["O", 0.0593, 0.5484, 0.5973], ["O", 0.2945, 0.5193, 0.4112], ["Ba", 0.3111, 0.3969, 0.2112], ["Ba", 0.4337, 0.9329, 0.9641], ["O", 0.758, 0.5681, 0.6712]]}, "structure_after_r2scan": {"lattice_angstrom": [[12.627, 0.28, -0.018], [0.28, 12.884, 0.252], [-0.018, 0.252, 12.838]], "sites_fractional": [["Ba", 0.9893, 0.057, 0.0585], ["Ba", 0.8675, 0.8903, 0.845], ["Ba", 0.7712, 0.3942, 0.5657], ["Ba", 0.6744, 0.9246, 0.5708], ["Ba", 0.0744, 0.3522, 0.566], ["Ba", 0.4033, 0.3735, 0.4898], ["Ba", 0.3519, 0.1332, 0.7363], ["Ba", 0.3637, 0.6584, 0.2895], ["O", 0.7711, 0.778, 0.4683], ["Al", 0.2515, 0.3747, 0.7711], ["O", 0.5711, 0.662, 0.3249], ["O", 0.3028, 0.9542, 0.7917], ["Ba", 0.1512, 0.8495, 0.4458], ["Ba", 0.3283, 0.9974, 0.2355], ["O", 0.5163, 0.0759, 0.6443], ["O", 0.0119, 0.7467, 0.3537], ["O", 0.4485, 0.5309, 0.1526], ["Ba", 0.0847, 0.1529, 0.318], ["O", 0.8382, 0.6775, 0.831], ["Ba", 0.6236, 0.6349, 0.5254], ["Ba", 0.0936, 0.7728, 0.164], ["O", 0.2739, 0.3437, 0.6401], ["Al", 0.7829, 0.558, 0.7961], ["O", 0.1253, 0.4098, 0.077], ["O", 0.9393, 0.8742, 0.0518], ["Ba", 0.8693, 0.6768, 0.036], ["Ba", 0.541, 0.1837, 0.1641], ["O", 0.0939, 0.6277, 0.9913], ["Ba", 0.9283, 0.2633, 0.8223], ["Ba", 0.5184, 0.1242, 0.4526], ["O", 0.7374, 0.5436, 0.1307], ["Al", 0.452, 0.2564, 0.9317], ["O", 0.9139, 0.1001, 0.2322], ["Ba", 0.6076, 0.4484, 0.278], ["O", 0.8524, 0.1026, 0.9148], ["O", 0.4605, 0.1234, 0.9091], ["Ba", 0.2579, 0.5851, 0.6044], ["Ba", 0.0483, 0.5282, 0.8309], ["O", 0.0215, 0.006, 0.444], ["Ba", 0.9203, 0.7052, 0.6066], ["O", 0.4422, 0.7269, 0.9545], ["O", 0.7895, 0.9977, 0.6898], ["O", 0.2444, 0.7742, 0.6109], ["O", 0.1722, 0.1122, 0.1445], ["O", 0.3998, 0.2835, 0.0561], ["O", 0.6884, 0.033, 0.383], ["O", 0.986, 0.5694, 0.1775], ["O", 0.7889, 0.4532, 0.3785], ["O", 0.0103, 0.8626, 0.7099], ["O", 0.8592, 0.4504, 0.8552], ["Ba", 0.7895, 0.1901, 0.3416], ["Ba", 0.6555, 0.0996, 0.8109], ["O", 0.1252, 0.3321, 0.8104], ["Ba", 0.9648, 0.0464, 0.626], ["O", 0.5507, 0.7735, 0.6355], ["O", 0.0481, 0.3437, 0.3628], ["Ba", 0.8794, 0.9137, 0.3393], ["Ba", 0.5861, 0.8674, 0.3176], ["Ba", 0.2041, 0.2508, 0.0018], ["O", 0.5168, 0.9758, 0.1535], ["O", 0.6453, 0.9133, 0.913], ["Ba", 0.1817, 0.8118, 0.7905], ["Ba", 0.5846, 0.676, 0.1106], ["Ba", 0.5975, 0.7437, 0.8242], ["O", 0.2475, 0.8317, 0.2645], ["O", 0.2666, 0.5082, 0.7943], ["O", 0.6533, 0.5481, 0.8497], ["O", 0.7359, 0.7993, 0.1842], ["O", 0.7058, 0.2891, 0.189], ["O", 0.4607, 0.2808, 0.3208], ["Ba", 0.7099, 0.4016, 0.9981], ["Ba", 0.7269, 0.9637, 0.0794], ["O", 0.9173, 0.254, 0.6332], ["Ba", 0.3278, 0.581, 0.988], ["O", 0.5626, 0.4374, 0.576], ["Ba", 0.9024, 0.3969, 0.2199], ["Ba", 0.0924, 0.5485, 0.3651], ["Ba", 0.3959, 0.8953, 0.6091], ["Ba", 0.8097, 0.6526, 0.3108], ["Al", 0.1012, 0.5407, 0.1024], ["O", 0.3527, 0.3081, 0.8446], ["O", 0.2071, 0.5831, 0.1789], ["O", 0.4166, 0.9758, 0.4173], ["O", 0.5736, 0.3071, 0.8951], ["Ba", 0.509, 0.4496, 0.7644], ["O", 0.0645, 0.551, 0.591], ["O", 0.2936, 0.5209, 0.4136], ["Ba", 0.315, 0.3949, 0.2088], ["Ba", 0.4383, 0.9336, 0.9629], ["O", 0.7825, 0.5612, 0.6579]]}, "run_times": ["r²SCAN and HSE06 on the channel's crystal in our DFT code (8 atoms): 9 s on 16 vCPUs (AMD EPYC).", "melt and quench of the insulator on the channel with PET-MAD, 10 runs (224 atoms): 1,089 to 1,549 s each on 16 vCPUs (AMD EPYC).", "r²SCAN relaxation of the stack in our DFT code, 10 runs (224 atoms): 145 to 500 s each on 16 vCPUs (AMD EPYC, Intel Xeon).", "melt, quench and vibrations of the glass with PET-MAD, on its energy's gradient, 6 runs (90 atoms): 2,786 to 3,396 s each on 4 vCPUs (AMD EPYC).", "r²SCAN relaxation of the glass in our DFT code, 6 runs (90 atoms): 159 to 559 s each on 16 vCPUs (AMD EPYC).", "levels of the glass in our DFT code, once with HSE06 and twice with dielectric-dependent PBE0, 6 runs (90 atoms): 265 to 442 s each on 16 vCPUs (AMD EPYC)."]}